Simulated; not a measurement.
{"formula": "YInTe2", "space_group": "Pmmn", "property": "band gap", "method": {"name": "HSE06, without phonons or spin–orbit coupling, but for the values that name the coupling", "program": "dft", "known_error": "In our tests on 27 semiconductors to which it gave under 1 eV, HSE06 missed the measured gap by 0.2 eV on average."}, "notes": ["HSE06's band edges were sought on its k-mesh, at points where the ground state's bands lie at or near their edges, and where its own levels pointed to a narrower gap. So a place that symmetry doesn't fix is usually taken from those bands, and is only rough.", "The change that spin–orbit coupling makes to the gap is from HSE06 made self-consistent with it.", "In our tests on 16 gaps under 4 eV, HSE06 with the coupling was 0.2 eV narrower than measured on average, and it can be 1 eV narrower in an ionic crystal.", "Coordinates of k are in the reciprocal axes of the conventional cell."], "structure": {"origin_choice": 2, "cell": {"a": 4.325, "b": 6.375, "c": 9.562}, "sites": [["Y", "2a", 0.25, 0.25, 0.1175], ["In", "2a", 0.25, 0.25, 0.6057], ["Te", "2b", 0.25, 0.75, 0.1164], ["Te", "2b", 0.25, 0.75, 0.6624]], "relaxed_in": "r²SCAN+rVV10", "starting_structure": "a calculated one from the Alexandria database"}, "values": {"band_gap_eV": 0.33, "gap_type": "indirect", "valence_top_at": "zone-boundary point k = (0, 0, 0.5)", "conduction_bottom_at": "near k = (0.48, 0, 0)", "least_direct_gap_eV": 0.84, "least_direct_gap_at": "zone-boundary point k = (0, 0, 0.5)", "band_gap_with_spin_orbit_eV": 0.27, "least_direct_gap_with_spin_orbit_eV": 0.78}, "ground_state": {"method": "r²SCAN+rVV10", "program": "dft", "energy_above_hull_meV_per_atom": 61, "band_gap_eV": 0.1, "band_gap_with_spin_orbit_eV": 0.06, "magnetic_order": "none"}, "notes_on_the_results": {"notes": ["The remaining notes are on the crystal's structure and ground state.", "Another structure of this formula, one built by analogy with a form of TlYTe₂, in space group R-3m, lies 42 meV per atom below the crystal."]}, "run_times": {"this_property": ["HSE06 single point with band energies, 3 runs (8 atoms): from 6 s (18 k-points, bands at 2 k-points) to 30 s (72 k-points, bands at 4 k-points) on 16 vCPUs, summing to 60 s.", "HSE06+SOC single point with band energies (8 atoms, 18 k-points, bands at 2 k-points): 41 s on 16 vCPUs (AMD EPYC).", "Together these used 27 vCPU-minutes."]}}